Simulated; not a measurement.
{"formula": "SrCaB12", "space_group": "P4/mmm", "property": "orbital make-up of the electronic states", "method": {"name": "r²SCAN, with Löwdin's projections of the states", "program": "our DFT code", "known_error": "In our tests on 61 crystals, our DFT code and VASP agreed within 0.05 eV on a centre and 1 point on a share nine times in ten, but another choice of orbitals often changes a share by 10 to 60% of itself, and typically moves a centre by 0.1 eV, or by 0.3 for an early metal's d and 0.7 for a metal's p."}, "notes": ["Our DFT code projects the states on free atoms' orbitals, made orthogonal by Löwdin's method, and our own script averages over energy, so counts and shares are approximate.", "A shell's centre is the mean energy of the middle 80% of its filled states, over all its element's atoms, and its marks are the means around their 10% and 90% points. Its count includes its share of the bonds, so a formally empty shell has one too.", "Energies are from the Fermi level, and states are counted down to −17 eV. A shell may have gaps between its marks, so its centre is a mean and needn't be a level. Weight in a distant band can pull a mark far out, and the centre too.", "Densities of states are of both spins, and are converged to about 5%, except beside narrow peaks and in dips. Those at the Fermi level are averaged over about 0.1 eV, so beside a steep edge they take in its tail.", "The rest of the states lies in shells that aren't named, such as most elements' outer s, or in no orbital, as between the atoms. Most metals' empty p shells aren't projected on, so their neighbours' counts and shares take in part of that weight.", "The empty d shells of Sr and Ca are projected on for the shares, and not for the counts.", "The d shells of Sr and Ca are wide enough to take in part of the neighbours' states, so their weight at the Fermi level can be too high."], "caution": "The crystal's structure or ground state is in some doubt; see the notes after the results.", "structure": {"cell": {"a": 4.163, "c": 8.326}, "sites": [["Sr", "1a", 0, 0, 0], ["Ca", "1b", 0, 0, 0.5], ["B", "2h", 0.5, 0.5, 0.1024], ["B", "2h", 0.5, 0.5, 0.3997], ["B", "8t", 0.2027, 0.5, 0.252]], "relaxed_in": "r²SCAN", "starting_structure": "a calculated one, made by putting other elements into a structure from the Materials Project or the Crystallography Open Database and relaxing it with the learned potential PET-OMat"}, "values": {"filled_shells": {"B 2p": {"electrons_per_atom": 2.5, "centre_eV": -4.48, "lower_mark_eV": -10.6, "upper_mark_eV": -1.5}}, "states_at_the_fermi_level_per_eV_per_atom": 0.012, "mean_states_per_eV_per_atom_in_ranges_from_the_fermi_level": {"−1.5 to 0 eV": 0.13, "−0.3 to 0 eV": 0.023, "0 to 0.3 eV": 0.011, "0 to 1.5 eV": 0.038}, "shares_at_the_fermi_level_percent": {"B 2p": 75, "Sr 4d": 12, "Ca 3d": 12, "the rest": 1}, "states_at_the_fermi_level_per_eV_per_atom_of_its_element": {"Sr 4d": 0.02, "Ca 3d": 0.019, "B 2p": 0.01}}, "ground_state": {"method": "r²SCAN", "program": "our DFT code", "energy_above_hull_meV_per_atom": 0, "magnetic_order": "none"}, "notes_on_the_results": {"notes": ["Within 1.5 eV of the Fermi level the density of states, per eV and atom and averaged over about 0.1 eV, is highest (0.42) at the lower end of that range. Within 1.5 eV of the Fermi level it is lowest (0.006) at +0.05 eV.", "The remaining notes are on the crystal's structure and ground state.", "The ground state's bands, in r²SCAN, touch or overlap only slightly, and that functional can close a real gap."]}, "run_times": {"this_property": ["Our DFT code, r²SCAN single point with density of states, 2 runs (14 atoms, 405 k-points, 2,048-point k-mesh for the density of states): 11 s each on 16 vCPUs (AMD EPYC).", "Of these, the runs added for the analysis of the shells (methods run: r²SCAN) used 2.9 vCPU-minutes.", "Of these, the runs added for the analysis of the Fermi level (methods run: r²SCAN) used 2.9 vCPU-minutes.", "A calculation may also rest on runs that weren't added for it."]}}